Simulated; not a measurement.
{"formula": "Zr3Cu2Al", "space_group": "P4/mmm", "property": "magnetic moments under pressure", "method": {"name": "r²SCAN, from cells of slightly less and more volume with the shape and atoms relaxed, at 0 K", "program": "dft", "known_error": "In our tests of r²SCAN on three strongly magnetic metals, the net moment's fall with pressure was within 12% of the measured one in two of them, but three times too small in YFe₂, and in 29 crystals whose d ln m/d ln V was 1 or more, another meta-GGA found no magnetic order in half, and typically differed by a factor of two in the rest."}, "caution": "The crystal's structure or ground state is in some doubt; see the notes after the results.", "values": {"log_moment_slope_with_log_volume": 1.05, "hydrostatic_bulk_modulus_GPa": 117}, "structure": {"cell": {"a": 3.158, "c": 10.782}, "sites": [["Zr", "1a", 0, 0, 0], ["Zr", "2g", 0, 0, 0.319], ["Cu", "2h", 0.5, 0.5, 0.1524], ["Al", "1d", 0.5, 0.5, 0.5]], "relaxed_in": "r²SCAN", "starting_structure": "a calculated one from the Alexandria database"}, "ground_state": {"method": "r²SCAN", "program": "dft", "energy_above_hull_meV_per_atom": 69, "magnetic_order": "antiferromagnetic", "kind_of_order_is_decided_in_this_method": false}, "notes_on_the_results": {"notes": ["With 2% less and more volume (steps of 0.02 in ln V), and the shape and atoms relaxed, in the same magnetic order, the pressure changes by +2.42 and −2.25 GPa, which is a bulk modulus of 117 GPa. Each 1% of volume changes a by 0.40% and c by 0.20%.", "The integral of the spin density's size, which is 0.14 μB per atom, changes by −2.19% when squeezed and by +2.03% when stretched, so d ln m/d ln V is 1.05.", "The remaining notes are on the crystal's structure and ground state.", "The magnetic order is undecided, since the lowest states are too close to rank with confidence. DFT often gives a metal weak moments that the real one lacks, so this one's may not be real."]}, "run_times": {"this_property": ["r²SCAN relaxation in a fixed cell, 7 runs (12 atoms, 484 k-points, spin-polarised): from 11 s (1 step) to 35 s (2 steps) on 16 vCPUs, summing to 2.5 min."]}}